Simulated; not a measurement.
{"formula": "ScAlF6", "space_group": "R-3", "property": "effective masses", "method": {"name": "r²SCAN without spin–orbit coupling or phonons, as the bare bands' conductivity masses, averaged over each edge's carriers at 300 K", "program": "The DFT code and BoltzTraP2 26.3.1"}, "notes": ["A carrier's mass is the harmonic mean over directions.", "The distance to the next band is the least at one k-point, among the states within 0.1 eV of the edge.", "Values are capped at 50 mₑ. A heavier mass is only rough, and the interpolation's noise can make it far too light.", "The remaining notes are on the crystal's structure and ground state.", "The gap of a halide in r²SCAN is typically 25 to 35% too narrow, by our tests."], "caution": "Some of these results are doubtful; see the notes after them.", "structure": {"cell": {"a": 5.223, "c": 13.234}, "sites": [["Sc", "3a", 0, 0, 0], ["Al", "3b", 0, 0, 0.5], ["F", "18f", 0.0195, 0.4344, 0.2454]], "relaxed_in": "r²SCAN", "starting_structure": "a calculated one from the Alexandria database"}, "values": {"electron_mass_mₑ": "over 50", "electron_masses_by_direction_mₑ": {"in the ab plane": "over 50", "along c": 47}, "electron_density_of_states_mass_mₑ": "over 50", "conduction_bottom_at": "Γ", "distance_to_the_next_conduction_band_eV": 0.0, "hole_mass_mₑ": 6.5, "hole_masses_by_direction_mₑ": {"in the ab plane": 6.9, "along c": 5.9}, "hole_density_of_states_mass_mₑ": 15, "effective_density_of_valence_states_at_300_K_per_cm3": 1.4e+21, "valence_top_at": "Γ", "distance_to_the_next_valence_band_eV": 0.0}, "ground_state": {"method": "r²SCAN", "program": "dft", "energy_above_hull_meV_per_atom": 0, "magnetic_order": "none"}, "notes_on_the_results": {"notes": ["Electrons, whose edge lies at Γ: 98 mₑ in the ab plane and 47.2 along c, with a harmonic mean of 72. Their density-of-states mass, with all bands and valleys, is 65 mₑ. Two bands meet at the edge.", "Two bands meet at the valence top."], "on_the_method": {"known_error": "We have no test on bands as narrow as its electrons' and holes', whose masses depend strongly on the functional, and whose real carriers often hop as small polarons."}}, "run_times": {"this_property": ["r²SCAN single point with band energies, 2 runs (8 atoms, 98 k-points): 10 s (bands at 90 k-points) and 10 s (bands at 148 k-points) on 4 vCPUs (AMD EPYC).", "r²SCAN single point with band energies, 3 runs (8 atoms, 98 k-points): from 6 s (bands at 292 k-points) to 7 s (bands at 320 k-points) on 16 vCPUs (AMD EPYC), summing to 19 s.", "BoltzTraP2, band interpolation and Boltzmann transport (8 atoms, 9 bands, 506 irreducible k-points): 13 s on 4 vCPUs (Intel Xeon).", "Together these used 7.3 vCPU-minutes."]}}